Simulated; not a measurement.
{"formula": "Na3AlH6", "space_group": "Fm-3m", "property": "refractive index and optical absorption", "method": {"name": "r²SCAN by independent particles, moved to HSE06's gap, without excitons, local fields, phonons or spin–orbit coupling", "program": "dft", "known_error": "In our tests on 54 crystals with direct gaps over 1.2 eV, it missed the refractive index measured below the gap by 3% on average, while Abbe numbers were about a quarter too high, and absorption near the edge was often only half the measured."}, "notes": ["The onsets share the error of HSE06's gap. In our tests on 150 semiconductors to which it gave 1 to 4 eV, HSE06 missed the measured gap by 0.3 eV on average, and was up to about 1 eV too narrow in ionic ones.", "The remaining notes are on the crystal's structure and ground state.", "The gap in r²SCAN is typically 20 to 30% too narrow, by our tests."], "structure": {"cell": {"a": 7.686}, "sites": [["Na", "4a", 0, 0, 0], ["Na", "8c", 0.25, 0.25, 0.25], ["Al", "4b", 0.5, 0.5, 0.5], ["H", "24e", 0.2742, 0, 0]], "relaxed_in": "r²SCAN", "starting_structure": "a calculated one from the Materials Cloud three-dimensional crystals database, as copied in the data set Massive Atomic Diversity"}, "values": {"refractive_index_at_long_wavelengths": 1.72, "electronic_permittivity": 2.95, "refractive_index_at_589_nm": 1.76, "abbe_number": 25, "onset_of_direct_absorption_at_1_per_μm_eV": 4.82, "onset_above_band_gap_eV": 1.27, "onset_of_direct_absorption_at_10_per_μm_eV": 5.81, "direct_absorption_at_589_nm_per_μm": 0, "efficiency_of_an_ideal_solar_cell_0.5_μm_thick_by_direct_absorption_percent": 0.0}, "ground_state": {"method": "r²SCAN", "program": "dft", "energy_above_hull_meV_per_atom": 34, "magnetic_order": "none"}, "notes_on_the_results": {"notes": ["Every transition is moved up by 0.43 eV, which makes the least direct gap 3.83 eV, as in HSE06. The band gap in HSE06 is 3.55 eV, and without phonons nothing is absorbed between the two.", "The transition across r²SCAN's least direct gap, at X, is forbidden or nearly so: its Kane energy 2|p|²/m is under 0.01 eV. The first transition at that point whose mean Kane energy is 1 eV or more lies 3.00 eV higher.", "Direct absorption that is under 1 per μm, but can still matter in a thick piece, begins at the least direct gap of 3.83 eV.", "Up to 11 eV, the mean ε₂, smoothed by 0.1 eV, has peaks of 1.2 at 5.9 eV and 9.4 at 7.4 eV.", "The remaining notes are on the crystal's structure and ground state.", "The crystal lies 34 meV per atom above another structure of this formula, a measured one (COD 1521855) in space group P2_1/c."]}, "run_times": {"this_property": ["HSE06 single point (10 atoms, 4×4×4 k-mesh): 5 s on 16 vCPUs (AMD EPYC).", "r²SCAN single point with independent-particle optics (10 atoms, 5×5×5 k-mesh, 45 bands, k·p interpolation between the k-points): 18 s on 4 vCPUs (AMD EPYC).", "r²SCAN single point with independent-particle optics (10 atoms, 5×5×5 k-mesh, 1 k-point for the optics, 16 empty bands): 4 s on 4 vCPUs (AMD EPYC).", "Together these used 2.8 vCPU-minutes."]}}